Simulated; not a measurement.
{"formula": "KNaS", "space_group": "Pnma", "property": "quasiparticle band gap", "method": {"name": "G₀W₀ from r²SCAN, without phonons or spin–orbit coupling", "program": "dft", "known_error": "In our tests on 44 semiconductors without heavy atoms, none an oxide, G₀W₀ from r²SCAN missed the measured band gap by 0.15 eV on average, and was more often too wide."}, "notes": ["Excitons absorb light below this gap: by some tens of meV in a covalent semiconductor, by up to several tenths of an eV in an oxide, and by 1 to 4 eV where molecular ions or separate groups, such as NO₂⁻ or VO₄³⁻, hold them.", "The DFT code gives the quasiparticle levels, and our own scripts extrapolate them in plane waves and k-points and interpolate them onto a denser mesh of k-points."], "structure": {"cell": {"a": 7.783, "b": 4.632, "c": 8.297}, "sites": [["K", "4c", 0.0121, 0.25, 0.1845], ["Na", "4c", 0.146, 0.25, 0.5757], ["S", "4c", 0.282, 0.25, 0.8953]], "relaxed_in": "r²SCAN", "starting_structure": "a calculated one from the Materials Project"}, "values": {"band_gap_eV": 4.68, "gap_type": "direct", "valence_top_at": "Γ", "conduction_bottom_at": "Γ", "least_direct_gap_eV": 4.68, "numerical_error_eV": 0.06, "quasiparticle_weight_at_valence_top": 0.77, "quasiparticle_weight_at_conduction_bottom": 0.83, "gap_between_the_same_states_in_r²SCAN_eV": 3.22, "gap_between_the_same_states_with_bare_exchange_eV": 9.6}, "ground_state": {"method": "r²SCAN", "program": "dft", "energy_above_hull_meV_per_atom": 0, "band_gap_eV": 3.22, "magnetic_order": "none"}, "notes_on_the_results": {"notes": ["On 18 k-points, with the screening and the empty bands cut off at 100 eV, G₀W₀'s gap is an unconverged 4.52 eV. Extrapolating the mesh, from 12 and 18 points, changes that by −0.02 eV. Extrapolating the basis, by runs with harder PAW files and cutoffs of up to 260 eV on a coarser mesh, and by a remainder that is fitted to higher cutoffs in small cells, changes it by +0.19 eV. The numerical error is about ±0.06 eV, mostly from the basis."]}, "run_times": {"this_property": ["G₀W₀@r²SCAN quasiparticle energies with their ground state, 5 runs (12 atoms): from 13 s (2 k-points, 727 bands, 100 eV screening cutoff) to 1.9 min (2 k-points, 1,488 bands, 165 eV screening cutoff) on 4 vCPUs (Intel Xeon), summing to 5.0 min.", "G₀W₀@r²SCAN quasiparticle energies with their ground state (12 atoms, 2 k-points, 2,895 bands, 260 eV screening cutoff): 33 s on 16 vCPUs (AMD EPYC).", "r²SCAN single point with band energies (12 atoms, 45 k-points, bands at 9 k-points): 20 s on 4 vCPUs (Intel Xeon).", "Together these used 30 vCPU-minutes."]}}